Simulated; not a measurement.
{"formula": "Ca2B2O5", "space_group": "P2_1/c", "property": "band gap under pressure", "method": {"name": "r²SCAN, from cells of slightly less and more volume with the shape and atoms relaxed, at 0 K", "program": "dft", "known_error": "In our tests of r²SCAN on nine mostly stiff crystals without moments, the gap's dE/d ln V was on average 1.0 eV from the measured one and its dE/dP 7 meV per GPa, though a soft crystal's error per GPa can be many times that."}, "notes": ["The remaining notes are on the crystal's structure and ground state.", "The gap in r²SCAN is typically 20 to 30% too narrow, by our tests."], "caution": "The crystal's structure or ground state is in some doubt; see the notes after the results.", "structure": {"cell": {"a": 7.188, "b": 5.171, "c": 11.499, "beta": 93.23}, "sites": [["Ca", "4e", 0.119, 0.0621, 0.3673], ["Ca", "4e", 0.3756, 0.6, 0.1656], ["B", "4e", 0.1626, 0.0608, 0.0886], ["B", "4e", 0.3449, 0.5762, 0.4042], ["O", "4e", 0.0914, 0.5824, 0.6747], ["O", "4e", 0.1439, 0.1805, 0.5712], ["O", "4e", 0.2702, 0.5954, 0.5147], ["O", "4e", 0.3546, 0.1473, 0.8441], ["O", "4e", 0.3932, 0.695, 0.857]], "relaxed_in": "r²SCAN", "starting_structure": "a measured one from the Crystallography Open Database"}, "values": {"gap_slope_with_pressure_meV_per_GPa": 72.0, "gap_slope_with_log_volume_eV": -6.15, "least_direct_gap_slope_with_log_volume_eV": -6.15, "hydrostatic_bulk_modulus_GPa": 85.5}, "ground_state": {"method": "r²SCAN", "program": "dft", "energy_above_hull_meV_per_atom": 5, "band_gap_eV": 5.48, "magnetic_order": "none"}, "notes_on_the_results": {"notes": ["With 2% less and more volume (steps of 0.02 in ln V), and the shape and atoms relaxed, the pressure changes by +1.77 and −1.65 GPa, which is a bulk modulus of 85.5 GPa. Each 1% of volume changes a by 0.36%, b by 0.23% and c by 0.37%, and the angles too.", "The r²SCAN gap changes by +125 meV when squeezed and by −121 meV when stretched, so dE/d ln V is −6.15 eV and dE/dP is 72.0 meV per GPa.", "The gap stays direct, so the least direct gap has nearly the same slope.", "The remaining notes are on the crystal's structure and ground state.", "The crystal lies 5 meV per atom above another structure of this formula, a measured one (COD 9017592) in space group P2_1/c too but with its atoms arranged differently."]}, "run_times": {"this_property": ["r²SCAN relaxation in a fixed cell, 9 runs (36 atoms, 96 k-points): from 21 s (4 steps) to 56 s (6 steps) on 16 vCPUs (AMD EPYC), summing to 5.3 min.", "r²SCAN single point with band energies, 3 runs (36 atoms, 24 k-points, bands at 32 k-points): 12 to 14 s each on 16 vCPUs (AMD EPYC), summing to 39 s.", "Together these used 95 vCPU-minutes."]}}